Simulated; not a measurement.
{"formula": "CH3CsN2O", "space_group": "P2_12_12_1", "property": "vacancy", "of": {"defect": "C vacancy", "charge": 0}, "method": {"name": "r²SCAN+rVV10 supercell, relaxed in a fixed cell", "program": "dft", "known_error": "In 25 pure metals the vacancy's energy was 0.3 eV from the measured one on average and up to 1.1 eV off, and five vacancies other than O's in compounds with a gap were 0.2 to 1.1 eV too low; no alloy or metallic compound was checked, and of magnetic compounds only two oxides, whose O vacancies were 0.3 and 0.9 eV too high."}, "notes": ["It is in a supercell of 128 atoms that repeats every 12.7 Å.", "In the compound the chemical potential of C is at most its element's, and wherever it is lower, the vacancy costs less by as much.", "Only the neutral defect was calculated, though in a crystal with a gap a charged one may cost less.", "The remaining notes are on the crystal's structure and ground state.", "The gap in r²SCAN+rVV10 is typically 20 to 30% too narrow, by our tests."], "caution": "Some of these results are doubtful; see the notes after them.", "values": {"formation_energy_with_its_atom_put_in_its_element_eV": 3.02, "the_same_with_no_atom_moved_eV": 9.46, "element_as": "graphite (space group P6_3/mmc)", "change_of_net_moment_muB": 2.0}, "structure": {"cell": {"a": 6.37, "b": 7.179, "c": 8.81}, "sites": [["Cs", "4a", 0.1526, 0.0761, 0.1279], ["C", "4a", 0.1911, 0.5842, 0.0489], ["O", "4a", 0.0406, 0.4682, 0.0627], ["N", "4a", 0.1762, 0.393, 0.6719], ["N", "4a", 0.2179, 0.6859, 0.9238], ["H", "4a", 0.0402, 0.3198, 0.6544], ["H", "4a", 0.1555, 0.229, 0.439], ["H", "4a", 0.181, 0.4929, 0.7549]], "relaxed_in": "r²SCAN+rVV10", "starting_structure": "a calculated one from the Materials Project"}, "ground_state": {"method": "r²SCAN+rVV10", "program": "dft", "energy_above_hull_meV_per_atom": 4, "magnetic_order": "none"}, "notes_on_the_results": {"notes": ["Those differ slightly, which adds to the error of any difference between the runs, and can by itself fail a check.", "Relaxing moves the nearest atoms: 1 O by 0.34 Å inwards; 2 N by between 0.22 Å inwards and 0.90 Å outwards. The distances that shorten by 0.4 Å or more, to under 3.6 Å, are 1 N–O from 2.28 to 1.26 Å, 1 H–N from 2.37 to 1.02 Å, 1 Cs–H from 3.56 to 2.95 Å, 1 Cs–N from 4.62 to 3.51 Å, 1 Cs–H from 5.15 to 3.13 Å, 1 Cs–N from 4.09 to 3.59 Å and 16 more, which may include new bonds. Further out, 3 H move by 0.6 to 2.6 Å.", "The crystal's gap in r²SCAN+rVV10 is 4.85 eV, and the vacancy leaves 2.0 electrons in it, about 1.2 eV above the valence band, and 2.0 empty states in it, about 3.8 eV above the valence band.", "A learned potential (PET-OMat) gave DFT its first guess. It also pushed the atoms around this vacancy to look for other minima, and the lowest that it reached in that way led DFT to a higher form. Six further starting structures for DFT had a new bond between two of the vacancy's anions, or one anion moved into the empty site. One of the first kind gave the lowest form. Also relaxed: the same site from a pushed guess, 0.60 eV higher (its largest move is N's 1.30 Å, its shortest new contact is N–O at 1.41 Å and its highest filled level lies about 1.4 eV above the valence band); the same site from a starting structure with bonded anions, 0.72 eV higher (its largest move is O's 0.98 Å, its shortest new contact is N–O at 1.40 Å and its highest filled level lies about 1.3 eV above the valence band); the same site from a starting structure with an anion in the empty site, 0.79 eV higher (its largest move is N's 1.56 Å, its shortest new contact is H–H at 0.75 Å and its highest filled level lies about 0.3 eV above the valence band); the same site from the undistorted crystal, 1.96 eV higher."]}, "run_times": {"this_property": ["The learned potential PET-OMat, relaxations of a supercell with a vacancy (127 atoms, 1 defect position): 5.3 min on 16 vCPUs (AMD EPYC).", "r²SCAN+rVV10 relaxation in a fixed cell, 10 runs (4 k-points): from 41 s (128 atoms, 6 steps) to 2.0 min (127 atoms, 13 steps) on 16 vCPUs, summing to 13 min.", "r²SCAN+rVV10 single point, 22 runs: from 9 s (32 atoms, 64 k-points) to 1.9 min (127 atoms, 4 k-points, spin-polarised) on 16 vCPUs, summing to 16 min.", "r²SCAN+rVV10 single point (32 atoms, 16 k-points): 17 s on 4 vCPUs (Intel Xeon).", "r²SCAN+rVV10 single point (127 atoms, 4 k-points, spin-polarised): 3.5 min on 16 vCPUs (Intel Xeon).", "Together these used 10 vCPU-hours.", "Its runs, timed or not, include those on the perfect crystal, but not any shared ones behind its element's energy."]}}